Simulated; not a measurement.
{"formula": "InAlP2", "space_group": "P-4m2", "property": "a dopant's or impurity's charge states, levels and formation energy", "of": {"defect": "N on P's site"}, "series": ["Guests on P's site in InAlP2 (P-4m2)", "N on P's site in different crystals"], "results": {"r²SCAN": {"method": {"name": "r²SCAN supercell at one k-point, searched from several starting structures in PBEsol, corrected for its size, and set against HSE06's band edges, with the energies of the states that are stable or nearly so from a larger supercell of 96 atoms", "program": "VASP 6.6.1 for the supercells and the alignment of the band edges, and our DFT code for the host's permittivities, gap in HSE06 and competing phases, with our own scripts for the search, the relaxations and the size correction", "known_error": "As it's run here, against 16 measured levels of s and p elements on a site (12 in Si or Ge), this method was 0.09 eV off on average, or 7% of the gap (34% at worst), where guessing mid-gap is 31% off. That passed our mark. It gave no value for 2 more. The tests of the method as it's run here weren't blind: the calculation, and our rules for which values count, were refined after results on those cases had been seen, though nothing was fitted to them. Formation energies were checked only for 8 interstitial 3d metals in Si, and were 0.43 eV (16%) from measured ones on average, and mostly too low.", "formation_energies": "They are VASP's, all raised by 0.10 eV, which is our DFT code's difference from it on single points at a charge of 0, each with its own elements. That is because VASP's PAW files here are lighter."}, "values": {"host_band_gap_in_HSE06_eV": 2.27, "stable_charges": [0, -2], "further_charges_may_be_stable": true, "transition_levels": [{"charges": "0/-2", "above_valence_band_eV": 2.26, "below_conduction_band_eV": 0.0}], "formation_energy_with_fermi_level_at_valence_band_top_eV": {"0": 2.42, "-2": 6.94}, "formation_energy_with_fermi_level_in_mid_gap_eV": 2.42, "growth_for_these_energies": {"favours_the_defect": "most", "chemical_potentials_from_elements_at_0_K_eV": {"N": -2.52, "P": -0.76}, "in_equilibrium_with": ["the phases into which the crystal would decompose, in its place", "solid AlP from the Materials Project", "solid AlN from the Materials Project"]}}, "bader_charges": {"method": "Bader's partition of r²SCAN's density in our DFT code, on VASP's structures and spins, in units of e. They are usually much smaller than formal charges.", "by_the_cell's_charge": {"0": {"guest": -2.01, "atom_that_it_replaces": -1.59, "nearest_neighbours": [{"element": "In", "count": 2, "mean_charge": 1.09, "in_the_perfect_crystal": 0.97}, {"element": "Al", "count": 2, "mean_charge": 2.26, "in_the_perfect_crystal": 2.2}]}, "−2": {"guest": -2.14, "atom_that_it_replaces": -1.59, "nearest_neighbours": [{"element": "In", "count": 1, "mean_charge": 0.83, "in_the_perfect_crystal": 0.97}, {"element": "Al", "count": 2, "mean_charge": 2.28, "in_the_perfect_crystal": 2.2}]}}}, "second_code": {"method": "Our DFT code repeated the stable states in r²SCAN as single points on VASP's structures and spins, with its own PAW files and its own energies of the elements. It then searched each for a lower electronic state, with the spin free and the atoms held. The structures, the band edges, any change in a larger supercell and any hydrogen-like estimate are taken from the first calculation, so those aren't checked.", "levels_above_valence_band": {"(0/−2)": {"VASP_eV": 2.26, "dft_eV": 2.26, "difference_as_percent_of_the_gap": -0.2}}, "formation_energy_from_the_elements_in_mid_gap": {"VASP_eV": 0.55, "dft_eV": 0.66, "difference_as_percent": 19.1}, "search_by_charge": {"0": "It found no state more than 0.05 eV lower.", "−2": "It found no state more than 0.05 eV lower."}}}, "HSE06": {"method": {"name": "HSE06 supercell at one k-point, with the atoms relaxed from where r²SCAN left them after a search in PBEsol, and corrected for its size, with r²SCAN's changes of energy in a larger supercell of 96 atoms", "program": "Our DFT code, after the semilocal runs in VASP 6.6.1, with our own scripts for the search, the relaxations and the size correction", "known_error": "As it's run here, against 18 measured levels of s and p elements on a site (13 in Si or Ge), this method was 0.08 eV off on average, or 9% of the gap (36% at worst), and mostly too high, where guessing mid-gap is 32% off. That passed our mark. The tests of the method as it's run here weren't blind: the calculation, and our rules for which values count, were refined after results on those cases had been seen, though nothing was fitted to them."}, "values": {"host_band_gap_eV": 2.27, "stable_charges": [0, -1], "transition_levels": [{"charges": "0/-1", "above_valence_band_eV": 2.23, "below_conduction_band_eV": 0.04}]}}, "DD-RSH-CAM": {"method": {"name": "DD-RSH-CAM supercell at one k-point, with the atoms relaxed from where r²SCAN left them after a search in PBEsol, and corrected for its size, with r²SCAN's changes of energy in a larger supercell of 96 atoms", "program": "Our DFT code, after the semilocal runs in VASP 6.6.1, with our own scripts for the search, the relaxations and the size correction", "known_error": "As it's run here, against 16 measured levels of s and p elements on a site (13 in Si or Ge), this method was 0.10 eV off on average, or 10% of the gap (42% at worst), and mostly too high, where guessing mid-gap is 31% off. That passed our mark. It gave no value for 2 more. The tests of the method as it's run here weren't blind: the calculation, and our rules for which values count, were refined after results on those cases had been seen, though nothing was fitted to them."}, "values": {"host_band_gap_eV": 2.37, "stable_charges": [0, -1], "transition_levels": [{"charges": "0/-1", "above_valence_band_eV": 2.24, "below_conduction_band_eV": 0.13}]}}}, "agreement": "The functionals r²SCAN, HSE06 and DD-RSH-CAM agree that this defect can turn negative (an acceptor level), but not on its charges: in r²SCAN it is stable at a charge of 0 and −2; in HSE06 and DD-RSH-CAM at 0 and −1. A level counts here however deep it is, and needn't dope the crystal. Further charges may be stable in r²SCAN. The one level that can be compared is (0/−1): HSE06 and DD-RSH-CAM put it 98% and 95% of the way up their gaps, and differ by 3% of the gap. These results aren't independent: the hybrids start from r²SCAN's structures and spins, or from each other's, and try no other charge, and r²SCAN takes HSE06's band edges.", "formation_energy_from_the_elements_in_mid_gap": {"about": "The guest comes from its element at 0 K, and any atom that it replaces returns to its own, so no compound limits their chemical potentials. The Fermi level is in the middle of HSE06's gap, and each method has its own lowest charge there. The elements have r²SCAN's structures and magnetic orders in each method, but for weak moments and moves worth under 0.05 eV, and any change that r²SCAN found in a larger supercell is added in each. Unless it's noted otherwise, the r²SCAN and rev-vdW-DF2 values are VASP's, shifted by our DFT code's difference from it on single points in r²SCAN. The HSE06 value comes from the same code and supercells as its levels, with no dispersion forces. The rev-vdW-DF2 value comes from single points in VASP on r²SCAN's structures and spins, at each charge within 0.5 eV of the lowest in r²SCAN. HSE06's and rev-vdW-DF2's formation energies haven't been checked against measurements.", "r²SCAN": {"program": "VASP, shifted towards our DFT code", "charge": 0, "energy_eV": 0.66}, "HSE06": {"program": "our DFT code", "charge": 0, "energy_eV": 0.95, "by_charge_with_fermi_level_at_valence_band_top_eV": {"0": 0.95, "−1": 3.19}}, "rev-vdW-DF2": {"program": "VASP, shifted towards our DFT code", "charge": 0, "energy_eV": 0.34}, "agreement": {"on_the_sign": "they agree", "spread_eV": 0.61, "spread_as_percent_of_the_mean_size": 94}}, "explaining_quantities": {"about": "These are for the first supercell, and the charges that came out stable, except those whose energy is only an estimate. Each functional relaxes from the last one's structure, and stops once it's predicted to gain under 8 meV more (16 in r²SCAN, after its first step), so distances may be a few hundredths of an Å off its own minimum, or still the last one's. One k-point can split bonds that should be equal, by as much as 6% for a soft centre in a narrow gap, and so a splitting of that size doesn't show a real distortion. A guest's move off its site may be false too. Orbitals are Kohn–Sham ones at the supercell's one k-point, which misses the band edges, and count from that functional's own valence-band top with no correction for the cell's charge, so they aren't transition levels. The nearest atoms needn't all be bonded.", "host_band_edges_on_r²SCAN's_structure_with_the_mean_potentials_aligned": {"r²SCAN": {"valence_band_top_eV": 0.0, "conduction_band_bottom_eV": 1.92}, "HSE06": {"valence_band_top_eV": -0.27, "conduction_band_bottom_eV": 2.0}}, "host_static_permittivity_in_r²SCAN_principal_values": [10.9, 10.9, 11.0], "r²SCAN": {"moments_and_shares": "within VASP's atomic spheres", "nearest_atoms_of_the_replaced_atom_Å": {"Al": [2.39, 2.39], "In": [2.54, 2.54]}, "by_charge": {"0": {"no_atom_moved_in_this_functional": true, "nearest_atoms_Å": {"Al": [1.96, 1.96], "In": [2.31, 2.31]}, "guest_off_its_site_Å": 0.06, "largest_move_of_a_host_atom_Å": 0.4, "the_cell's_moment_μB": 0, "highest_filled_orbital": {"eV": -0.32, "percent_on_the_guest": 0}, "lowest_empty_orbital": {"eV": 1.87, "percent_on_the_guest": 14}}, "-2": {"nearest_atoms_Å": {"Al": [1.84, 1.84], "In": [2.45, 2.48]}, "guest_off_its_site_Å": 0.53, "largest_move_of_a_host_atom_Å": 0.57, "the_cell's_moment_μB": 0, "highest_filled_orbital": {"eV": 1.29, "percent_on_the_guest": 24}, "lowest_empty_orbital": {"eV": 2.23, "percent_on_the_guest": 3}}}}, "HSE06": {"moments_and_shares": "Hirshfeld's and Voronoi's, in our DFT code", "nearest_atoms_of_the_replaced_atom_Å": {"Al": [2.39, 2.39], "In": [2.54, 2.54]}, "by_charge": {"0": {"nearest_atoms_Å": {"Al": [1.96, 1.96], "In": [2.31, 2.31]}, "guest_off_its_site_Å": 0.06, "largest_move_of_a_host_atom_Å": 0.4, "the_cell's_moment_μB": 0, "highest_filled_orbital": {"eV": -0.35, "percent_on_the_guest": 0}, "lowest_empty_orbital": {"eV": 2.3, "percent_on_the_guest": 9}}, "-1": {"nearest_atoms_Å": {"Al": [1.93, 1.93], "In": [2.31, 2.31]}, "guest_off_its_site_Å": 0.16, "largest_move_of_a_host_atom_Å": 0.38, "the_cell's_moment_μB": 1, "moment_on_the_guest_μB": 0.11, "highest_filled_orbital": {"eV": 1.9, "percent_on_the_guest": 12}, "lowest_empty_orbital": {"eV": 2.41, "percent_on_the_guest": 8}}}}, "DD-RSH-CAM": {"moments_and_shares": "Hirshfeld's and Voronoi's, in our DFT code", "nearest_atoms_of_the_replaced_atom_Å": {"Al": [2.39, 2.39], "In": [2.54, 2.54]}, "by_charge": {"0": {"no_atom_moved_in_this_functional": true, "nearest_atoms_Å": {"Al": [1.96, 1.96], "In": [2.31, 2.31]}, "guest_off_its_site_Å": 0.06, "largest_move_of_a_host_atom_Å": 0.4, "the_cell's_moment_μB": 0, "highest_filled_orbital": {"eV": -0.34, "percent_on_the_guest": 0}, "lowest_empty_orbital": {"eV": 2.42, "percent_on_the_guest": 9}}, "-1": {"nearest_atoms_Å": {"Al": [1.93, 1.93], "In": [2.3, 2.31]}, "guest_off_its_site_Å": 0.15, "largest_move_of_a_host_atom_Å": 0.39, "the_cell's_moment_μB": 1, "moment_on_the_guest_μB": 0.12, "highest_filled_orbital": {"eV": 1.83, "percent_on_the_guest": 11}, "lowest_empty_orbital": {"eV": 2.52, "percent_on_the_guest": 8}}}}}, "structure": {"host": {"relaxed_in": "r²SCAN", "relaxed_by": "our DFT code", "cell": {"a": 4.016, "c": 5.694}, "sites": [["In", "1a", 0, 0, 0], ["Al", "1c", 0.5, 0.5, 0.5], ["P", "2g", 0, 0.5, 0.2724]], "starting_structure": "a calculated one, made by putting other elements into a structure from the Materials Project or the Crystallography Open Database and relaxing it with the learned potential PET-OMat"}, "defect_in_r²SCAN": {"supercell_vectors_Å": [[-4.016, -8.033, -5.694], [4.016, -8.033, 5.694], [-8.033, 4.016, 5.694]], "the_16_nearest_atoms_from_the_guest_by_charge_Å": {"0": [["Al", 1.67, 0.0, 1.03], ["Al", -1.66, 0.0, 1.04], ["In", 0.0, 1.83, -1.41], ["In", 0.01, -1.82, -1.42], ["P", 1.94, -1.97, 2.45], ["P", -1.94, 1.96, 2.46], ["P", 1.95, 1.96, 2.46], ["P", -1.96, -1.96, 2.45], ["P", 3.87, -0.03, -0.08], ["P", -3.89, 0.02, -0.01], ["P", -0.01, -4.0, -0.07], ["P", 0.02, 4.01, -0.06], ["P", -1.95, -1.96, -3.09], ["P", 1.95, 1.98, -3.08], ["P", -1.96, 1.98, -3.09], ["P", 1.97, -1.97, -3.1]], "-2": [["Al", -1.65, -0.01, 0.8], ["Al", 1.66, -0.01, 0.8], ["In", -0.03, 1.43, -1.98], ["In", -0.04, -1.48, -2.0], ["P", 1.99, 2.01, 2.07], ["P", 1.99, -2.04, 2.07], ["P", -2.0, 2.0, 2.11], ["P", -2.0, -2.02, 2.09], ["P", 0.0, 3.78, -0.61], ["P", -3.82, -0.03, -0.49], ["P", 3.83, -0.01, -0.48], ["P", -0.05, -3.82, -0.6], ["In", 0.0, 2.04, 3.65], ["In", 0.01, -2.05, 3.64], ["Al", -1.95, 3.96, 0.76], ["Al", 1.99, 3.98, 0.72]]}}}, "notes": {"on all the methods": ["Charges from +2 to −2 were calculated, in a supercell of 48 atoms whose images lie 10.6 Å apart. There, at one mean-value k-point, away from Γ, VASP relaxed 36 defect structures with PBEsol, and then, with r²SCAN, the best at each charge that the defect held. A relaxation stops, often at its first step in the second functional, once it is predicted to gain under 4 meV more in the first or 8 meV in the second (16 after its first step), and that gain is counted. One that runs out of steps may have up to 50 meV left. The size correction (after Kumagai and Oba) uses a static permittivity of 10.9 to 11.0 by axis. Of the structures in PBEsol, 12 began from random distortions, at charges of 0, −1 and −2. Where PBEsol left other forms near the best there, the lowest few were relaxed in r²SCAN too. Last, two in PBEsol began from the best structure of a nearby charge. That stage found no clearly lower state that is counted.", "An electron that might trap itself beside it wasn't sought.", "Only the nearest neighbours are listed, so longer bonds may be left out.", "Every value leaves out spin–orbit coupling, which in r²SCAN narrows the host's gap by 0.05 eV (3%).", "The host was relaxed with its symmetry kept. On a coarser k-mesh that both codes took, VASP's gap with the supercell's PAW files differs from our DFT code's in HSE06 by +0.003 eV (+0.1%), and in DD-RSH-CAM by +0.011 eV (+0.5%).", "DD-RSH-CAM's share of exact exchange comes from the electronic permittivity in r²SCAN, and wasn't made self-consistent. Fitted to the screening in the random-phase approximation on r²SCAN's bands, its inverse range is 1.22 Å⁻¹.", "The search can still miss a lower structure. In 91 settled defects of a random sample, twelve further random starting structures at each charge that they held lowered the least energy at some Fermi level by over 0.1 eV in 11, in r²SCAN's first supercell. The median of those falls was 0.4 eV (17% of the gap), and the largest 1.9 eV. Counting unstable charges too, 27 of 424 states fell by over 0.1 eV. This record's values include no such further random structures.", "To scale any error here, 0.1 eV is 4.4% of this crystal's gap in HSE06. The tests and other runs of ours that the methods' notes cite mostly used earlier builds of the programs."], "on r²SCAN": ["Aligned by the mean electrostatic potential, HSE06's valence-band top lies 0.27 eV below r²SCAN's, and its conduction-band bottom 0.08 eV above r²SCAN's, whose gap is 1.92 eV with the supercell's settings. Unless it is said below, a deep level stays put while those edges move, so its depth changes by that edge's shift.", "With r²SCAN, VASP also relaxed the states that are stable or nearly so in a larger supercell, of 96 atoms whose images lie 13.9 Å apart, and corrected them likewise. That changed their energies by −0.01 eV at 0, −0.02 eV at −1 and −0.02 eV at −2. The results include those changes, while the structures are the first cell's. Any other charge takes the change of the nearest one that was repeated. Counting from the valence-band top, the first cell alone gave no level in the gap.", "The level (0/−2) takes more than one electron at once, but there the charge −1 lies 0.02 eV higher, so near that a negative U isn't shown.", "At a charge of 0, it has 2 Al at 1.96 Å and 2 In at 2.31 Å, where P had 2 Al at 2.39 Å and 2 In at 2.54 Å. At a charge of −2, it has 2 Al at 1.84 Å and 2 In at 2.45 to 2.48 Å, where P had 2 Al at 2.39 Å and 2 In at 2.54 Å, and lies 0.5 Å off the site.", "These energies put the crystal 14 meV per atom above its competing phases of other formulas, which is within the functional's error, so it is taken as level with them, which narrows the chemical potentials' range or fixes them.", "That near the conduction-band bottom, and at so high a charge, (0/−2) may not lie in the gap at all, given the error of the correction for the cell's size.", "These numbers aren't settled, and are only for information. With the Fermi level at the valence-band top, the formation energy came out at 4.70 eV at a charge of −1.", "With the Fermi level at the valence-band top, the formation energy is 4.20 eV at a charge of +2 and 4.85 eV at +1. By these runs those charges are never stable, and in a larger cell the defect may not keep them.", "N₂ is taken as no richer than at 1000 K and 1 bar, and all else is at 0 K.", "The level (0/−2) lies inside r²SCAN's own conduction band, and would leave the gap if it moved with that edge to HSE06's.", "The chemical potentials rest on energies at 0 K in r²SCAN, by our DFT code, of the elements, the host and any competing phases, each relaxed within its symmetry and searched for lower magnetic states in small cells. Those phases were picked from lists of known and predicted crystals by earlier calculations and learned potentials' estimates, so one may have been missed. Unmeasured cells that seem to be only the host with a little of the guest weren't counted.", "The formation energy depends only on the difference between the two chemical potentials, and other pairs may give the same."], "on HSE06": ["Our DFT code then relaxed the perfect cell and five of the defect's structures in HSE06, on the same lattice. The perfect cell's atoms hardly moved. The valence-band top and the gap of 2.27 eV are HSE06's by our DFT code for the crystal's own cell, whose atoms were relaxed likewise, but on a k-mesh and with its symmetry kept. That hardly changed the gap.", "At each structure's end our DFT code searched for a lower electronic state, with the net spin free. The atoms were held in that search, so it can miss a state that is lower only once they have moved. For the states that count it found none more than 0.03 eV lower.", "With r²SCAN, VASP also relaxed the states that are stable or nearly so in a larger supercell, of 96 atoms whose images lie 13.9 Å apart, and corrected them likewise. That changed their energies by −0.01 eV at 0, −0.02 eV at −1 and −0.02 eV at −2. HSE06 wasn't run in that cell, and its energies at those charges are given the same changes. Any other charge takes the change of the nearest one that was repeated.", "As the Fermi level rises through the gap, the defect's charge goes from 0 to −1. (0/−1) lies 2.23 eV above the valence-band top and 0.04 eV below the conduction-band bottom. No positive state was found to be stable in the gap.", "Counting from the valence-band top, the study from r²SCAN's energies, in the same gap, has (0/−2) at 2.26 eV.", "At a charge of 0, it has 2 Al at 1.96 Å and 2 In at 2.31 Å, where P had 2 Al at 2.39 Å and 2 In at 2.54 Å. At a charge of −1, with one unpaired electron and 44% of the atoms' spin on two In, one N and two Al, it has 2 Al at 1.93 Å and 2 In at 2.31 Å, where P had 2 Al at 2.39 Å and 2 In at 2.54 Å.", "The defect's own relaxation in HSE06 gained 0.01 eV at +2, 0.01 eV at +1, 0.00 eV at 0, 0.01 eV at −1 and 0.01 eV at −2.", "The level (0/−1) lies so near the conduction-band bottom that the charge −1 may not be stable."], "on DD-RSH-CAM": ["Our DFT code then relaxed the perfect cell and five of the defect's structures in DD-RSH-CAM, on the same lattice. The perfect cell's atoms moved by up to 0.01 Å, which gained 0.00 eV, and the defect's structures were given the same moves beforehand. The valence-band top and the gap of 2.38 eV are DD-RSH-CAM's by our DFT code for the crystal's own cell, whose atoms were relaxed likewise, but on a k-mesh and with its symmetry kept. That hardly changed the gap. DD-RSH-CAM's share of exact exchange falls from 100% at short range to 12% at long range, which is the inverse of the crystal's electronic permittivity, and is half way between at 0.4 Å.", "At each structure's end our DFT code searched for a lower electronic state, with the net spin free. The atoms were held in that search, so it can miss a state that is lower only once they have moved. For the states that count it found none more than 0.03 eV lower.", "With r²SCAN, VASP also relaxed the states that are stable or nearly so in a larger supercell, of 96 atoms whose images lie 13.9 Å apart, and corrected them likewise. That changed their energies by −0.01 eV at 0, −0.02 eV at −1 and −0.02 eV at −2. DD-RSH-CAM wasn't run in that cell, and its energies at those charges are given the same changes. Any other charge takes the change of the nearest one that was repeated.", "As the Fermi level rises through the gap, the defect's charge goes from 0 to −1. (0/−1) lies 2.24 eV above the valence-band top and 0.13 eV below the conduction-band bottom. No positive state was found to be stable in the gap.", "Counting from the valence-band top, the study from r²SCAN's energies, in HSE06's gap of 2.3 eV, has (0/−2) at 2.26 eV. That puts (0/−2) 0.01 eV below HSE06's conduction-band bottom.", "At a charge of 0, it has 2 Al at 1.96 Å and 2 In at 2.31 Å, where P had 2 Al at 2.39 Å and 2 In at 2.54 Å. At a charge of −1, with one unpaired electron and 44% of the atoms' spin on one N, two In and two Al, it has 2 Al at 1.93 Å and 2 In at 2.31 Å, where P had 2 Al at 2.39 Å and 2 In at 2.54 Å.", "The defect's own relaxation in DD-RSH-CAM gained 0.01 eV at +2, 0.02 eV at +1, 0.00 eV at 0, 0.01 eV at −1 and 0.02 eV at −2."]}, "run_times": ["HSE06 single point, with a search for lower states, in our DFT code (48 atoms): 206 s on 8 vCPUs (AMD EPYC).", "HSE06 relaxation, with a search for lower states, in our DFT code, 6 runs (48 atoms): 145 to 1,068 s each on 8 vCPUs (AMD EPYC, Intel Xeon).", "HSE06 band edges of the host in our DFT code, 2 runs (4 atoms): 7 s each on 16 vCPUs (AMD EPYC).", "HSE06 relaxation of the host's own cell in our DFT code (4 atoms): 10 s on 8 vCPUs (Intel Xeon).", "DD-RSH-CAM single point, with a search for lower states, in our DFT code (48 atoms): 437 s on 8 vCPUs (Intel Xeon).", "DD-RSH-CAM relaxation, with a search for lower states, in our DFT code, 6 runs (48 atoms): 140 to 1,820 s each on 8 vCPUs (AMD EPYC, Intel Xeon).", "DD-RSH-CAM band edges of the host in our DFT code, 2 runs (4 atoms): 8 to 9 s each on 16 vCPUs (AMD EPYC).", "DD-RSH-CAM relaxation of the host's own cell in our DFT code (4 atoms): 28 s on 8 vCPUs (Intel Xeon).", "HSE06 single point of a reference in our DFT code, 2 runs (2 to 4 atoms): 8 to 54 s each on 8 vCPUs (AMD EPYC, Intel Xeon).", "r²SCAN single point, with a search for lower states, in our DFT code, 3 runs (48 atoms): 45 to 81 s each on 8 vCPUs (Intel Xeon).", "r²SCAN single point of a reference in our DFT code, 2 runs (2 to 4 atoms): 3 to 4 s each on 8 vCPUs (AMD EPYC)."]}